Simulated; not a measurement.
{"material": "amorphous SiO₂/largely crystalline HfO₂ with an oxide layer of Yb", "family": "dipole layers between amorphous silica and largely crystalline hafnia", "design": {"dopant": "Yb", "codopant": null, "share": 50}, "added_cations_1e14_per_cm2": {"Yb": 7.26}, "method": "Learned potentials made this structure. NEP89 quenched the two films, and PET-MAD relaxed them, and then, with every mass set to 25 u, melted the middle of the stack at 5000 K, held it at 3200 K for 4.5 ps, cooled it to 1400 K in 9 ps and then to 100 K, and relaxed it. r²SCAN in VASP at 420 eV (PAW, Γ point, dipole correction) then relaxed it for up to 12 steps, towards 0.12 eV/Å. Atoms tagged 0 stayed where the potentials put them, and those tagged 2 moved as one body. A threshold shift is the vacuum step of a blank, which is the same stack with a layer of HfO₂, less this stack's. The learned potential is poor for open 4f shells, so it melted Lu in place of Yb, and only the DFT relaxation tells the two apart. There Yb is trivalent, with its 4f electrons held in the core, so their levels are left out of the gap. Our DFT code has no PAW file of Eu, Gd or Yb with 4f in the core, so VASP calculated these cells. The undoped ones are our DFT code's.", "check_against_measurements": "This method missed its check: for six elements, differences between mean shifts were 0.32 V off, where 0.25 was allowed and predicting no change gives 0.44. That supports a large change's direction, and not its size. The other quantities are unchecked. No measured shift was compared for Yb.", "limits": "There is no silicon channel, gate metal or fixed charge, and the layer was put at the interface by hand. The potentials have no explicit long-range electrostatics. PET-MAD's energies favour large dipoles more than r²SCAN's do, so it probably exaggerates differences between layers. The slab's free faces can set its gap. The melt's height is fixed by an assumed volume for each oxide, which the added thickness mostly repeats.", "note": "This is one small glass. Its step scatters from glass to glass by 0.6 to 1.2 V, depending on the layer, so only the mean of many is a prediction. A state's shares are of its weight inside VASP's PAW spheres, and another division would give other shares.", "zero_of_the_shifts": "The blank only adds HfO₂ to HfO₂, which should shift nothing, yet its vacuum step lies 0.26 ± 0.05 V from that of the stack with no layer, for an unknown cause. So the zero of these shifts is unsure by about that much, and those from the blank were mostly more negative than the measured ones.", "threshold_shift_of_all_cells_V": {"mean": -0.272, "standard_error": 0.088, "cells": 127, "mean_from_the_stack_with_no_layer": -0.004}, "r2SCAN": {"vacuum_step_hafnia_less_silica_eV": 0.003, "slab_gap_eV": 3.653, "highest_filled_state_shares": {"O": 0.82, "Si": 0.0, "Hf": 0.0, "Yb": 0.17}, "lowest_empty_state_shares": {"O": 0.46, "Si": 0.18, "Hf": 0.08, "Yb": 0.27}, "threshold_shift_V": -2.002, "largest_force_left_eV_per_angstrom": 0.817, "dopants": {"Yb": {"effective_coordination_number": 4.93, "oxygen_bond_angstrom": 2.164, "share_of_its_oxygens_on_Si": 0.37, "share_of_its_oxygens_on_Hf": 0.67}}, "Si_O_Si_bridges": 42, "oxygens_on_one_Si": 12, "O_O_bonds": 0}, "HSE06_on_that_structure": {"slab_gap_eV": 4.668}, "structure_from_the_learned_potentials": {"cell_angstrom": [10.5, 10.5, 29.0], "elements": "O O O O Si O O Si O O O Si O O Si O O Si O O O O O O O O O O Si O Si O Si O O Si O Si O O O O Si O Si O O Si O O Si Si Si O O Si O O O O O Si Si O Si Si O Si Si Si O O O O O O O O O O O Hf Hf O Hf Hf O O O O O O O O O O O O O Hf O Hf O Hf O O O Hf O O O O Hf O O O O O Hf O Hf O Hf Hf Hf Hf Hf Hf Hf Hf O O O Hf Hf O O Hf O O O Hf O Hf O O Yb O O Yb O Yb O Yb O O O Yb Yb Yb O O O Yb", "tags": "10111101010011110011001101001001100010001001010101010111000000010100100111211111222121211122212122222212121112221111221211211111212212222222111211111111111111111111", "positions_angstrom": [[1.543, 1.796, 10.083], [8.316, 8.392, 5.472], [3.15, 3.435, 11.372], [8.947, 3.114, 16.151], [1.825, 2.376, 11.581], [8.878, 4.544, 12.392], [6.318, 6.711, 5.294], [4.408, 3.48, 10.247], [1.421, 1.264, 5.548], [6.296, 0.848, 10.504], [6.534, 1.057, 5.972], [5.37, 5.598, 5.985], [4.23, 9.794, 10.308], [4.264, 4.831, 9.415], [0.914, 9.334, 11.226], [0.383, 2.947, 12.018], [9.181, 1.003, 5.614], [1.27, 0.757, 8.844], [5.144, 7.19, 14.642], [8.216, 2.144, 11.671], [0.269, 9.429, 5.748], [5.67, 9.144, 5.78], [10.214, 8.224, 11.412], [3.569, 7.362, 9.391], [2.613, 5.385, 7.588], [7.981, 7.316, 12.164], [7.86, 4.992, 8.15], [8.038, 2.604, 7.33], [4.304, 6.714, 13.309], [3.978, 0.631, 5.748], [2.709, 4.539, 6.204], [9.15, 6.273, 9.966], [3.728, 8.303, 10.738], [3.137, 3.019, 6.502], [5.168, 0.045, 8.046], [8.206, 8.943, 8.372], [0.62, 10.305, 12.469], [0.126, 0.5, 6.131], [1.202, 4.577, 5.612], [2.591, 0.856, 7.918], [4.289, 2.026, 9.529], [9.595, 8.329, 7.794], [6.825, 8.054, 6.055], [4.614, 7.6, 11.922], [2.78, 1.459, 6.417], [5.921, 3.486, 10.936], [8.992, 4.563, 5.81], [8.824, 7.576, 10.837], [10.44, 6.802, 5.82], [5.78, 2.012, 12.969], [10.389, 5.257, 6.293], [9.608, 1.65, 16.253], [3.793, 6.082, 8.429], [0.951, 9.903, 9.7], [9.46, 3.666, 9.931], [6.593, 2.044, 11.587], [3.939, 5.173, 5.316], [8.042, 10.459, 7.807], [7.034, 8.044, 7.684], [0.086, 0.824, 7.743], [4.993, 6.322, 7.386], [9.786, 8.22, 6.178], [7.77, 4.099, 6.8], [8.14, 8.766, 9.956], [9.235, 4.966, 9.019], [4.994, 0.535, 9.575], [6.305, 4.276, 6.142], [5.329, 0.082, 6.423], [9.364, 3.316, 11.533], [7.97, 1.132, 6.695], [10.423, 5.112, 7.927], [2.285, 8.511, 11.42], [9.67, 7.007, 20.045], [9.912, 3.547, 20.023], [5.681, 7.034, 23.652], [4.535, 7.089, 20.069], [4.514, 3.513, 20.072], [6.992, 3.601, 19.936], [7.162, 10.431, 19.937], [4.554, 10.471, 19.991], [8.444, 1.783, 21.89], [1.724, 8.78, 23.278], [4.31, 0.031, 22.179], [1.542, 4.06, 18.465], [9.558, 3.533, 22.179], [0.385, 5.349, 19.535], [5.722, 5.278, 21.696], [4.255, 5.458, 17.839], [7.628, 9.281, 14.319], [4.862, 5.205, 12.956], [8.123, 7.029, 23.705], [2.871, 0.031, 23.703], [3.195, 5.281, 21.891], [2.478, 1.7, 12.948], [0.43, 7.033, 23.65], [7.502, 1.709, 18.274], [5.681, 3.53, 23.654], [0.474, 8.779, 21.694], [2.872, 3.53, 23.706], [1.723, 5.28, 23.278], [8.123, 0.03, 23.703], [6.976, 8.78, 23.28], [9.596, 5.495, 17.862], [1.724, 1.778, 23.279], [7.261, 8.987, 17.86], [0.472, 5.281, 21.692], [2.352, 1.412, 18.903], [3.545, 0.235, 17.829], [2.369, 6.698, 16.602], [3.194, 1.782, 21.89], [8.446, 8.78, 21.89], [8.443, 5.282, 21.888], [8.547, 0.011, 18.371], [10.136, 1.674, 17.856], [0.984, 4.922, 15.512], [7.58, 6.902, 16.301], [8.122, 3.532, 23.706], [5.722, 1.773, 21.697], [5.908, 8.885, 19.564], [0.471, 1.772, 21.694], [8.337, 7.147, 18.182], [10.098, 0.094, 19.944], [6.974, 1.779, 23.281], [0.68, 1.904, 19.549], [1.342, 6.918, 14.909], [0.583, 8.645, 19.576], [2.541, 4.661, 16.815], [5.647, 5.127, 19.525], [4.309, 3.532, 22.183], [5.91, 1.812, 19.58], [2.872, 7.03, 23.704], [5.722, 8.778, 21.696], [0.933, 8.938, 14.716], [9.56, 0.032, 22.177], [6.975, 5.28, 23.281], [3.194, 8.781, 21.889], [0.431, 3.533, 23.648], [4.31, 7.033, 22.18], [5.682, 0.032, 23.652], [0.431, 0.031, 23.65], [9.752, 8.678, 18.099], [1.628, 0.307, 14.404], [6.834, 4.921, 17.78], [9.56, 7.031, 22.177], [9.901, 6.81, 14.418], [8.702, 0.332, 16.33], [3.328, 7.44, 18.366], [4.919, 1.602, 17.868], [2.98, 0.317, 15.831], [4.157, 3.198, 13.532], [3.961, 3.995, 15.496], [6.481, 8.667, 15.795], [2.129, 9.257, 18.546], [7.065, 5.448, 12.675], [2.717, 6.642, 13.547], [7.201, 4.85, 14.608], [1.659, 6.869, 19.547], [5.739, 5.361, 16.032], [9.385, 8.699, 13.619], [8.374, 3.563, 18.355], [6.94, 6.998, 19.544], [0.301, 1.464, 15.178], [4.747, 8.943, 17.738], [9.139, 5.146, 15.532]]}, "structure_after_r2SCAN": {"cell_angstrom": [10.5, 10.5, 29.0], "elements": "O O O O Si O O Si O O O Si O O Si O O Si O O O O O O O O O O Si O Si O Si O O Si O Si O O O O Si O Si O O Si O O Si Si Si O O Si O O O O O Si Si O Si Si O Si Si Si O O O O O O O O O O O Hf Hf O Hf Hf O O O O O O O O O O O O O Hf O Hf O Hf O O O Hf O O O O Hf O O O O O Hf O Hf O Hf Hf Hf Hf Hf Hf Hf Hf O O O Hf Hf O O Hf O O O Hf O Hf O O Yb O O Yb O Yb O Yb O O O Yb Yb Yb O O O Yb", "tags": "10111101010011110011001101001001100010001001010101010111000000010100100111211111222121211122212122222212121112221111221211211111212212222222111211111111111111111111", "positions_angstrom": [[1.517, 1.829, 10.018], [8.316, 8.392, 5.472], [3.122, 3.419, 11.28], [8.771, 2.848, 15.422], [1.82, 2.324, 11.532], [8.861, 4.491, 12.494], [6.318, 6.711, 5.294], [4.412, 3.487, 10.234], [1.421, 1.264, 5.548], [6.332, 0.811, 10.399], [6.534, 1.057, 5.972], [5.37, 5.598, 5.985], [4.147, 9.83, 10.255], [4.326, 4.868, 9.43], [0.781, 9.39, 11.179], [0.418, 2.965, 12.003], [9.181, 1.003, 5.614], [1.27, 0.757, 8.844], [4.535, 7.123, 14.397], [8.259, 2.109, 11.624], [0.269, 9.429, 5.748], [5.67, 9.144, 5.78], [10.057, 8.344, 11.548], [3.44, 7.41, 9.267], [2.613, 5.385, 7.588], [7.758, 7.184, 12.036], [7.86, 4.992, 8.15], [8.038, 2.604, 7.33], [3.944, 6.576, 12.984], [3.978, 0.631, 5.748], [2.709, 4.539, 6.204], [9.187, 6.29, 9.968], [3.582, 8.343, 10.62], [3.137, 3.019, 6.502], [5.168, 0.045, 8.046], [8.206, 8.943, 8.372], [0.652, 10.616, 12.196], [0.126, 0.5, 6.131], [1.202, 4.577, 5.612], [2.591, 0.856, 7.918], [4.325, 2.054, 9.48], [9.595, 8.329, 7.794], [6.825, 8.054, 6.055], [4.447, 7.53, 11.721], [2.78, 1.459, 6.417], [5.93, 3.436, 10.975], [8.992, 4.563, 5.81], [8.764, 7.573, 10.877], [10.44, 6.802, 5.82], [5.822, 1.766, 12.894], [10.389, 5.257, 6.293], [9.594, 1.491, 15.69], [3.793, 6.082, 8.429], [0.873, 9.883, 9.618], [9.426, 3.689, 9.963], [6.647, 1.92, 11.554], [3.939, 5.173, 5.316], [8.042, 10.459, 7.807], [7.034, 8.044, 7.684], [0.086, 0.824, 7.743], [4.993, 6.322, 7.386], [9.786, 8.22, 6.178], [7.77, 4.099, 6.8], [8.124, 8.757, 9.945], [9.235, 4.966, 9.019], [4.974, 0.54, 9.555], [6.305, 4.276, 6.142], [5.329, 0.082, 6.423], [9.392, 3.306, 11.56], [7.97, 1.132, 6.695], [10.423, 5.112, 7.927], [2.16, 8.566, 11.331], [9.299, 6.882, 19.438], [9.511, 3.445, 19.412], [5.352, 6.928, 23.041], [4.237, 6.965, 19.501], [4.213, 3.423, 19.486], [6.689, 3.44, 19.253], [6.905, 10.37, 19.356], [4.258, 10.382, 19.393], [8.115, 1.677, 21.279], [1.395, 8.674, 22.668], [3.981, -0.075, 21.568], [1.156, 3.907, 17.899], [9.228, 3.427, 21.568], [-0.036, 5.251, 18.928], [5.393, 5.171, 21.085], [3.933, 5.34, 17.339], [7.004, 9.394, 13.969], [4.668, 5.132, 12.699], [7.794, 6.923, 23.094], [2.542, -0.076, 23.092], [2.866, 5.175, 21.28], [2.605, 1.627, 12.793], [0.101, 6.926, 23.04], [7.151, 1.53, 17.501], [5.352, 3.424, 23.043], [0.144, 8.673, 21.082], [2.542, 3.424, 23.095], [1.394, 5.174, 22.667], [7.793, -0.076, 23.092], [6.647, 8.673, 22.669], [9.254, 5.369, 17.193], [1.395, 1.672, 22.668], [6.918, 8.978, 17.257], [0.143, 5.175, 21.081], [1.978, 1.322, 18.305], [3.27, 0.11, 17.458], [2.027, 6.549, 16.115], [2.865, 1.676, 21.279], [8.117, 8.674, 21.278], [8.114, 5.176, 21.278], [8.237, -0.102, 17.78], [9.734, 1.572, 17.344], [0.738, 4.789, 14.907], [6.939, 6.983, 15.734], [7.793, 3.426, 23.095], [5.393, 1.666, 21.086], [5.645, 8.766, 19.009], [0.142, 1.666, 21.084], [7.917, 6.996, 17.464], [9.754, -0.03, 19.334], [6.645, 1.673, 22.67], [0.338, 1.844, 18.979], [1.058, 6.835, 14.447], [0.187, 8.516, 18.967], [2.202, 4.522, 16.321], [5.327, 5.018, 18.963], [3.98, 3.426, 21.572], [5.638, 1.705, 18.982], [2.542, 6.924, 23.093], [5.393, 8.672, 21.085], [0.873, 8.886, 14.279], [9.231, -0.075, 21.566], [6.645, 5.174, 22.67], [2.865, 8.674, 21.278], [0.102, 3.426, 23.037], [3.98, 6.926, 21.569], [5.353, -0.074, 23.041], [0.101, -0.075, 23.04], [9.377, 8.523, 17.467], [1.682, 0.166, 14.105], [6.616, 4.956, 17.268], [9.231, 6.925, 21.566], [9.554, 6.93, 14.411], [8.894, 0.037, 15.533], [2.981, 7.311, 17.858], [4.567, 1.547, 17.341], [3.142, -0.048, 15.367], [4.226, 3.037, 13.34], [3.686, 3.86, 15.14], [5.727, 8.72, 15.343], [1.784, 9.148, 18.027], [6.822, 5.297, 12.254], [2.341, 6.413, 12.995], [6.827, 4.732, 14.156], [1.255, 6.739, 18.908], [5.433, 5.348, 15.583], [8.908, 8.892, 13.979], [8.06, 3.407, 17.662], [6.627, 6.954, 18.934], [0.577, 1.477, 15.006], [4.423, 8.803, 17.299], [8.983, 4.842, 14.729]]}, "run_times": ["melt and quench of 2 cells with the learned potential PET-MAD, 64 runs (164 atoms): 2,050 to 5,884 s each on 4 vCPUs (AMD EPYC, Intel Xeon).", "r²SCAN relaxation in VASP, 128 runs (164 atoms): 921 to 14,231 s each on 16 vCPUs (AMD EPYC, Intel Xeon).", "HSE06 single point in VASP, 4 runs (164 atoms): 1,206 to 1,840 s each on 16 vCPUs (AMD EPYC)."]}